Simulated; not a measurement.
{"formula": "BaCrO4", "space_group": "Pnma", "property": "surface energy and band edges", "of": {"face": "(1 0 0)", "termination": "BaO, with O at 0.67 Å beneath it as cut"}, "method": {"name": "r²SCAN on a slab, with HSE06 for the band edges that are marked so", "program": "dft", "known_error": "In our tests on ten faces, ionisation energies were on average 0.4 eV off in HSE06 and 0.8 in r²SCAN, and up to 1.1 and 1.7 too low (MgO), and seven faces' affinities 0.3 and 0.4 eV off on average, and up to 0.9 and 1.2; the surface energy is untested."}, "notes": ["The band edges are the crystal's own, and leave out the face's states in the gap.", "The cut breaks 24.6 Ba–O (2.74 to 3.15 Å) bonds per nm², for the two new faces together.", "The slab is bare and stoichiometric. A learned potential (PET-OMat) chose its cut and starting positions, from which r²SCAN relaxed it, with its middle held. A reconstruction may have been missed.", "The remaining notes are on the crystal's structure and ground state.", "In a chromate or an alkali metal's vanadate, the gap in r²SCAN can be too wide, as four were by 15 to 23% in our tests."], "caution": "Some of these results are doubtful; see the notes after them.", "values": {"surface_energy_J_per_m2": 0.56, "ionisation_energy_eV": 6.08, "electron_affinity_eV": 2.85, "ionisation_energy_hse06_eV": 6.8, "electron_affinity_hse06_eV": 2.41, "gap_at_face_eV": 2.8, "filled_surface_states_above_valence_top_eV": 0.27, "empty_surface_states_below_conduction_bottom_eV": 0.16, "tensile_surface_stress_averaged_over_directions_N_per_m": 0.1, "outer_atoms_move_out_from_slab_middle_A": {"Ba": -0.31, "O": -0.3}}, "structure": {"cell": {"a": 9.104, "b": 5.534, "c": 7.335}, "sites": [["Ba", "4c", 0.1836, 0.25, 0.1558], ["Cr", "4c", 0.058, 0.25, 0.6938], ["O", "4c", 0.1824, 0.25, 0.5335], ["O", "4c", 0.3908, 0.25, 0.8858], ["O", "8d", 0.0815, 0.0092, 0.8222]], "relaxed_in": "r²SCAN", "starting_structure": "a calculated one from the Materials Project", "slab": {"atoms": 72, "thickness_A": 27.3, "surface_cell": {"a": 5.53, "b": 7.34, "gamma": 90.0}}}, "ground_state": {"method": "r²SCAN", "program": "dft", "energy_above_hull_meV_per_atom": 0, "magnetic_order": "none"}, "notes_on_the_results": {"notes": ["The surface stress isn't converged with thickness: a thinner slab gives 0.3 N/m."]}, "run_times": {"this_property": ["The learned potential PET-OMat, first guess at the structure, which DFT may not use (24 atoms): 11 s on 4 vCPUs (Intel Xeon).", "The learned potential PET-OMat, screening and relaxations of candidate slabs, 3 runs (at most 128 atoms): from 2.2 min (1 face) to 11 min (12 faces) on 16 vCPUs, summing to 18 min.", "r²SCAN relaxation in a fixed cell, 6 runs (cell with vacuum): from 22 s (48 atoms, 9 k-points, 6 steps) to 1.7 min (120 atoms, 6 k-points, 7 steps) on 16 vCPUs (AMD EPYC), summing to 4.8 min.", "r²SCAN single point, 8 runs (cell with vacuum): from 13 s (48 atoms, 6 k-points) to 52 s (120 atoms, 6 k-points) on 16 vCPUs (AMD EPYC), summing to 3.5 min.", "r²SCAN single point, 4 runs: from 18 s (24 atoms, 36 k-points) to 31 s (48 atoms, 6 k-points, cell with vacuum) on 4 vCPUs (AMD EPYC), summing to 94 s.", "r²SCAN single point with band energies, 3 runs (cell with vacuum): from 84 s (72 atoms, 12 k-points, bands at 22 k-points) to 2.2 min (120 atoms, 6 k-points, bands at 14 k-points) on 16 vCPUs (AMD EPYC), summing to 5.2 min.", "r²SCAN single point with band energies, 2 runs (24 atoms, bands at 1 k-point): 11 s (24 k-points) and 13 s (18 k-points) on 4 vCPUs (AMD EPYC).", "HSE06 single point with band energies (24 atoms, 18 k-points, bands at 2 k-points): 15 s on 16 vCPUs (AMD EPYC 9R45).", "HSE06 single point, 3 runs (cell with vacuum): from 64 s (48 atoms, 6 k-points) to 89 s (72 atoms, 2 k-points) on 16 vCPUs (AMD EPYC), summing to 3.9 min.", "Together these used 9.6 vCPU-hours.", "These runs were for 3 cuts of its faces together."]}}